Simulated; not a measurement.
{"formula": "GaIrO4", "space_group": "P2_1/c", "property": "Mössbauer parameters", "of": {"nucleus": "193Ir"}, "method": {"name": "r²SCAN", "program": "dft", "known_error": "These runs use the DFT code's usual PAW data, as the ground state did."}, "notes": ["The hyperfine field rests on the calculated magnetic order, leaves out its orbital and dipolar parts, which can be as large, and isn't given as a value. It has hardly been tested at this nucleus, and may be several times off.", "Spin–orbit coupling is left out, which can move the gradients at and beside Ir. In our tests it moved some heavy elements' by next to nothing, and Bi's in Bi₂Se₃ by over half.", "The gradients are those of the magnetic state, whose order, uneven filling of the orbitals or slight distortion can give a site a gradient or an asymmetry that the structure's symmetry forbids.", "The gradient at Ir depends on how its open d shell is filled, which spin–orbit coupling, left out here, can change. In our tests on four salts of Fe with nearly degenerate d orbitals, the splittings were mostly 1.6 to 3 times too large.", "The remaining notes are on the crystal's structure and ground state.", "Without a U, r²SCAN can turn an insulating oxide or halide with moments into a metal.", "The magnetic orders were compared without spin–orbit coupling, which is strong on Ir, and can change which is lowest.", "r²SCAN can give a metal moments that are too large, or that the real one lacks, and can choose the wrong order."], "caution": "The crystal's structure or ground state is in some doubt; see the notes after the results.", "structure": {"cell": {"a": 5.48, "b": 4.499, "c": 5.418, "beta": 111.61}, "sites": [["Ga", "2a", 0, 0, 0], ["Ir", "2d", 0.5, 0, 0.5], ["O", "4e", 0.1542, 0.1889, 0.346], ["O", "4e", 0.3511, 0.6998, 0.6557]], "relaxed_in": "r²SCAN", "starting_structure": "a calculated one from the Open Quantum Materials Database"}, "values": {"sites": {"Ir": {"isomer_shift_mm_per_s": -0.11, "quadrupole_splitting_mm_per_s": 4.7, "Vzz_1e21_V_per_m2": 28.3, "asymmetry": 0.69, "Vzz_axis": "towards a neighbouring O", "contact_hyperfine_field_T": null}}}, "ground_state": {"method": "r²SCAN", "program": "dft", "energy_above_hull_meV_per_atom": 0, "magnetic_order": "antiferromagnetic"}, "notes_on_the_results": {"notes": ["The parameters are for atoms at rest. Velocities are for the γ ray of 73 keV. The splitting has the sign of eQVzz, for the ground level's tabulated quadrupole moment Q of +751 mb (Stone, IAEA, INDC(NDS)-0833, 2021).", "At Ir the calculation gives a contact hyperfine field of size 42.1 T.", "By Löwdin's projections in the DFT code, Ir's d orbitals hold 6.79 electrons, and dxy + dx²−y² − (dxz + dyz)/2 − dz² is +0.44, with z along the axis of Vzz. These counts move charge from anions to cations, so they compare only between sites with like neighbours, and to about 0.03 electron. A positive imbalance makes Vzz more positive, but uneven p orbitals, which aren't counted, often outweigh it.", "The isomer shift is against Ir metal, from the density at the nucleus by a straight line that is fitted to the measured shifts of 7 sites. So few sites make the known error itself unsure, and five of them are complex ions, which we calculated in salts of our own choice.", "The remaining notes are on the crystal's structure and ground state.", "By the formula's charges, its Ir has four 5d electrons, and in an octahedron spin–orbit coupling usually leaves such an ion with no moment (J = 0). So the real crystal may well have no moments on Ir, and no order of them. In our tests K₂OsBr₆ and Ba₂YIrO₆ kept their moments even with the coupling, though both are really non-magnetic (Warzanowski et al., doi:10.1103/PhysRevB.108.125120, 2023; and Hammerath et al., arXiv:1707.06027, 2017)."]}, "run_times": {"this_property": ["r²SCAN single point with electric field gradients (24 atoms, 792 k-points, spin-polarised): 52 s on 16 vCPUs (Intel Xeon).", "r²SCAN single point with electric field gradients on a coarser k-mesh as a check (24 atoms, 360 k-points, spin-polarised): 48 s on 16 vCPUs (Intel Xeon).", "r²SCAN single point (24 atoms, 360 k-points, spin-polarised): 91 s on 16 vCPUs (AMD EPYC).", "Together these used 51 vCPU-minutes."]}}